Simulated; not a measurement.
{"formula": "V6FePd", "space_group": "Pm-3", "property": "Bader charges", "method": {"name": "r²SCAN, with Bader's analysis of the density", "program": "our DFT code", "known_error": "In our tests on over 100 crystals, our DFT code's and VASP's mean charges of an element differed by 0.01 e in the median, and by about 0.3 e at most, in perchlorates, where our DFT code's match a calculation with all the electrons."}, "notes": ["A Bader charge is not an oxidation state: in a salt it's usually smaller, and in an alloy it also counts how the atoms share the space.", "Our own script averages the atoms' charges, and gives any maximum of the density on a bond between two like atoms of a non-metal or metalloid to those atoms.", "Electrons between the atoms, as in an electride, count as an atom's unless the density has a maximum there.", "The remaining notes are on the crystal's structure and ground state.", "r²SCAN puts the magnetic metals Cr, Fe and Co too low in energy beside many of their compounds, so one that has been made can seem unstable, most of all where that element is among its competing phases.", "r²SCAN can give a metal moments that are too large, or that the real one lacks, and can choose the wrong order."], "values": {"mean_charges_e": {"V": 0.54, "Fe": -1.35, "Pd": -1.89}, "mean_basin_volumes_Å3": {"V": 11.5, "Fe": 16.4, "Pd": 19.7}}, "structure": {"cell": {"a": 4.717}, "sites": [["V", "6f", 0.2436, 0, 0.5], ["Fe", "1a", 0, 0, 0], ["Pd", "1b", 0.5, 0.5, 0.5]], "relaxed_in": "r²SCAN", "starting_structure": "a guess, made by putting other elements into another crystal's structure, and relaxing or resizing it with learned potentials"}, "ground_state": {"method": "r²SCAN", "program": "our DFT code", "energy_above_hull_meV_per_atom": 9, "magnetic_order": "antiferromagnetic"}, "run_times": {"this_property": ["Our DFT code, r²SCAN single point with Bader charges (16 atoms, 432 k-points, spin-polarised): 29 s on 16 vCPUs (AMD EPYC)."]}}